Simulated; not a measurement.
{"formula": "SrCaCrF7", "space_group": "Pnma", "property": "band gap and magnetic moments under pressure", "method": {"name": "r²SCAN+U (U = 1 eV on Cr), from cells of slightly less and more volume with the shape and atoms relaxed, at 0 K", "program": "dft", "known_error": "In our tests of r²SCAN on nine mostly stiff crystals without moments, the gap's dE/d ln V was on average 1.0 eV from the measured one and its dE/dP 7 meV per GPa, though a soft crystal's error per GPa can be many times that, and those tests say nothing of a magnet's slopes."}, "notes": ["The remaining notes are on the crystal's structure and ground state.", "In our tests on five chlorides and bromides, the gap in r²SCAN with a U was up to 1.5 eV too narrow. We have tested no fluoride, whose gap may be several eV too narrow.", "r²SCAN+U can choose the wrong magnetic order, or give one to a crystal that really has none."], "caution": "Some of these results are doubtful; see the notes after them.", "values": {"gap_slope_with_pressure_meV_per_GPa": 13.1, "gap_slope_with_log_volume_eV": -0.9, "least_direct_gap_slope_with_log_volume_eV": -0.86, "log_moment_slope_with_log_volume": 0.03, "hydrostatic_bulk_modulus_GPa": 68.3}, "structure": {"cell": {"a": 7.936, "b": 7.298, "c": 9.847}, "sites": [["Sr", "4c", 0.1967, 0.25, 0.1087], ["Ca", "4c", 0.3791, 0.25, 0.7562], ["Cr", "4c", 0.1833, 0.25, 0.4445], ["F", "4c", 0.1237, 0.25, 0.8606], ["F", "4c", 0.3927, 0.25, 0.3554], ["F", "4c", 0.4625, 0.25, 0.9769], ["F", "8d", 0.1152, 0.065, 0.3172], ["F", "8d", 0.2396, 0.5769, 0.0775]], "relaxed_in": "r²SCAN+U (U = 1 eV on Cr)", "starting_structure": "a calculated one from the Materials Project"}, "ground_state": {"method": "r²SCAN+U", "program": "dft", "energy_above_hull_meV_per_atom": 1, "band_gap_eV": 4.15, "magnetic_order": "ferromagnetic", "kind_of_order_is_decided_in_this_method": false}, "notes_on_the_results": {"notes": ["With 2% less and more volume (steps of 0.02 in ln V), and the shape and atoms relaxed, in the same magnetic order, the pressure changes by +1.43 and −1.30 GPa, which is a bulk modulus of 68.3 GPa. Each 1% of volume changes a by 0.42%, b by 0.34% and c by 0.25%.", "The r²SCAN+U gap changes by +18 meV when squeezed and by −18 meV when stretched, so dE/d ln V is −0.90 eV and dE/dP is 13.1 meV per GPa.", "The least direct gap changes by +17 meV when squeezed and by −17 meV when stretched, so its dE/d ln V is −0.86 eV and its dE/dP is 12.6 meV per GPa.", "The integral of the spin density's size, which is 0.31 μB per atom, changes by −0.06% when squeezed and by +0.06% when stretched, so d ln m/d ln V is 0.03. The net moment doesn't change.", "A slope of under 1 eV in the volume is within the method's error, so even its sign is unsure.", "The remaining notes are on the crystal's structure and ground state.", "The magnetic order is undecided, since the lowest states are too close to rank with confidence."]}, "run_times": {"this_property": ["r²SCAN+U relaxation in a fixed cell, 6 runs (40 atoms, 72 k-points, spin-polarised): from 46 s (2 steps) to 2.6 min (4 steps) on 16 vCPUs, summing to 8.4 min.", "r²SCAN+U single point with band energies, 3 runs (40 atoms, 72 k-points, spin-polarised): from 49 s (bands at 36 k-points) to 67 s (bands at 45 k-points) on 16 vCPUs (AMD EPYC), summing to 2.9 min.", "Together these used 3.0 vCPU-hours."]}}